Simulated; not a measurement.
{"series": "an adatom's exchange into the top layer, as the dopant changes (its sublattice: anion sites; crystal: InAs; face: (110); cover: none)", "what_changes": "the dopant", "about": "These values are gathered from the members' own records, and the series may have further members that aren't given here. A pair of members is compared in the methods that have both. The methods disagree on it if two put it in opposite orders, each by more than any stated margin, and it's otherwise too close to tell if one is within that margin. Signs are counted likewise. A percentage is null where the mean size is within the margin. Agreement between methods doesn't show that they're right.", "quantities": [{"quantity": "the barrier from the lowest earlier minimum on the surface to the saddle, in eV", "methods_and_checks": ["Plane-wave PAW DFT on slabs in the DFT code, with no zero-point terms. A learned potential proposed the structures, r²SCAN+rVV10 converged them, and any other method is a single point on those. This sort of step hasn't been checked against measurements. Where 17 of our saddles' energies from the gas were set against experiments, mostly for small molecules on silicon and metals, r²SCAN+rVV10 was off by 0.38 eV on average (70% of their mean size), and too low in 16. On the same structures the error was 0.30 eV (55%) in rev-vdW-DF2, 0.28 eV (51%) in RPBE. RPBE has no dispersion term, so can put a state that dispersion binds, as it does a large adsorbed molecule, far too high. The methods' agreement is therefore also counted without it."], "members": [{"member": "Bi", "r²SCAN+rVV10": 0.86, "HSE06-D3(BJ)": 0.88, "rev-vdW-DF2": 0.74, "RPBE": 0.73}, {"member": "N", "r²SCAN+rVV10": 1.06, "HSE06-D3(BJ)": 1.14, "rev-vdW-DF2": 0.84, "RPBE": 0.9}, {"member": "P", "r²SCAN+rVV10": 0.53, "HSE06-D3(BJ)": 0.51, "rev-vdW-DF2": 0.49, "RPBE": 0.58}, {"member": "Sb", "r²SCAN+rVV10": 0.78, "HSE06-D3(BJ)": 0.79, "rev-vdW-DF2": 0.69, "RPBE": 0.69}, {"member": "Te", "r²SCAN+rVV10": 0.66, "HSE06-D3(BJ)": 0.67, "rev-vdW-DF2": 0.59, "RPBE": 0.62}], "agreement": {"margin": 0.03, "all methods but RPBE": {"on_each_member's_sign": {"agree": 5, "disagree": 0}, "on_each_pair's_order": {"agree": 10, "disagree": 0}}, "all methods": {"on_each_member's_sign": {"agree": 5, "disagree": 0}, "on_each_pair's_order": {"agree": 10, "disagree": 0}}, "HSE06-D3(BJ) against r²SCAN+rVV10": {"on_each_member's_sign": {"agree": 5, "disagree": 0}, "on_each_pair's_order": {"agree": 10, "disagree": 0}, "mean_difference": 0.02, "mean_absolute_difference_as_percent_of_the_mean_size": 3.6, "mean_absolute_difference_in_changes_between_members_as_percent_of_their_mean_size": 16.7}, "rev-vdW-DF2 against r²SCAN+rVV10": {"on_each_member's_sign": {"agree": 5, "disagree": 0}, "on_each_pair's_order": {"agree": 10, "disagree": 0}, "mean_difference": -0.108, "mean_absolute_difference_as_percent_of_the_mean_size": 13.9, "mean_absolute_difference_in_changes_between_members_as_percent_of_their_mean_size": 32.5}, "RPBE against r²SCAN+rVV10": {"on_each_member's_sign": {"agree": 5, "disagree": 0}, "on_each_pair's_order": {"agree": 10, "disagree": 0}, "mean_difference": -0.074, "mean_absolute_difference_as_percent_of_the_mean_size": 12.1, "mean_absolute_difference_in_changes_between_members_as_percent_of_their_mean_size": 40.5}}}, {"quantity": "the largest rise on the whole way from the reactants to the products, any desorption included, in eV", "methods_and_checks": ["Plane-wave PAW DFT on slabs in the DFT code, with no zero-point terms. A learned potential proposed the structures, r²SCAN+rVV10 converged them, and any other method is a single point on those. This sort of step hasn't been checked against measurements. Where 17 of our saddles' energies from the gas were set against experiments, mostly for small molecules on silicon and metals, r²SCAN+rVV10 was off by 0.38 eV on average (70% of their mean size), and too low in 16. On the same structures the error was 0.30 eV (55%) in rev-vdW-DF2, 0.28 eV (51%) in RPBE. RPBE has no dispersion term, so can put a state that dispersion binds, as it does a large adsorbed molecule, far too high. The methods' agreement is therefore also counted without it."], "members": [{"member": "Bi", "r²SCAN+rVV10": 0.86, "HSE06-D3(BJ)": 0.88, "rev-vdW-DF2": 0.74, "RPBE": 0.73}, {"member": "N", "r²SCAN+rVV10": 1.06, "HSE06-D3(BJ)": 1.14, "rev-vdW-DF2": 0.84, "RPBE": 0.9}, {"member": "P", "r²SCAN+rVV10": 0.53, "HSE06-D3(BJ)": 0.51, "rev-vdW-DF2": 0.49, "RPBE": 0.64}, {"member": "Sb", "r²SCAN+rVV10": 0.78, "HSE06-D3(BJ)": 0.79, "rev-vdW-DF2": 0.69, "RPBE": 0.69}, {"member": "Te", "r²SCAN+rVV10": 0.66, "HSE06-D3(BJ)": 0.67, "rev-vdW-DF2": 0.59, "RPBE": 0.62}], "agreement": {"margin": 0.03, "all methods but RPBE": {"on_each_member's_sign": {"agree": 5, "disagree": 0}, "on_each_pair's_order": {"agree": 10, "disagree": 0}}, "all methods": {"on_each_member's_sign": {"agree": 5, "disagree": 0}, "on_each_pair's_order": {"agree": 9, "disagree": 0, "too_close_to_tell": 1}}, "HSE06-D3(BJ) against r²SCAN+rVV10": {"on_each_member's_sign": {"agree": 5, "disagree": 0}, "on_each_pair's_order": {"agree": 10, "disagree": 0}, "mean_difference": 0.02, "mean_absolute_difference_as_percent_of_the_mean_size": 3.6, "mean_absolute_difference_in_changes_between_members_as_percent_of_their_mean_size": 16.7}, "rev-vdW-DF2 against r²SCAN+rVV10": {"on_each_member's_sign": {"agree": 5, "disagree": 0}, "on_each_pair's_order": {"agree": 10, "disagree": 0}, "mean_difference": -0.108, "mean_absolute_difference_as_percent_of_the_mean_size": 13.9, "mean_absolute_difference_in_changes_between_members_as_percent_of_their_mean_size": 32.5}, "RPBE against r²SCAN+rVV10": {"on_each_member's_sign": {"agree": 5, "disagree": 0}, "on_each_pair's_order": {"agree": 9, "disagree": 0, "too_close_to_tell": 1}, "mean_difference": -0.062, "mean_absolute_difference_as_percent_of_the_mean_size": 13.6, "mean_absolute_difference_in_changes_between_members_as_percent_of_their_mean_size": 50.0}}}, {"quantity": "the reaction energy, in eV", "methods_and_checks": ["Plane-wave PAW DFT on slabs in the DFT code, with no zero-point terms. A learned potential proposed the structures, r²SCAN+rVV10 converged them, and any other method is a single point on those. This sort of step hasn't been checked against measurements. Where 17 of our saddles' energies from the gas were set against experiments, mostly for small molecules on silicon and metals, r²SCAN+rVV10 was off by 0.38 eV on average (70% of their mean size), and too low in 16. On the same structures the error was 0.30 eV (55%) in rev-vdW-DF2, 0.28 eV (51%) in RPBE. RPBE has no dispersion term, so can put a state that dispersion binds, as it does a large adsorbed molecule, far too high. The methods' agreement is therefore also counted without it."], "members": [{"member": "Bi", "r²SCAN+rVV10": 0.54, "HSE06-D3(BJ)": 0.49, "rev-vdW-DF2": 0.52, "RPBE": 0.51}, {"member": "N", "r²SCAN+rVV10": -0.17, "HSE06-D3(BJ)": -0.09, "rev-vdW-DF2": -0.14, "RPBE": -0.11}, {"member": "P", "r²SCAN+rVV10": 0.0, "HSE06-D3(BJ)": 0.03, "rev-vdW-DF2": -0.11, "RPBE": -0.08}, {"member": "Sb", "r²SCAN+rVV10": 0.32, "HSE06-D3(BJ)": 0.29, "rev-vdW-DF2": 0.34, "RPBE": 0.32}, {"member": "Te", "r²SCAN+rVV10": 0.14, "HSE06-D3(BJ)": 0.16, "rev-vdW-DF2": 0.06, "RPBE": 0.05}], "agreement": {"margin": 0.03, "all methods but RPBE": {"on_each_member's_sign": {"agree": 4, "disagree": 0, "too_close_to_tell": 1}, "on_each_pair's_order": {"agree": 9, "disagree": 0, "too_close_to_tell": 1}}, "all methods": {"on_each_member's_sign": {"agree": 4, "disagree": 0, "too_close_to_tell": 1}, "on_each_pair's_order": {"agree": 9, "disagree": 0, "too_close_to_tell": 1}}, "HSE06-D3(BJ) against r²SCAN+rVV10": {"on_each_member's_sign": {"agree": 4, "disagree": 0, "too_close_to_tell": 1}, "on_each_pair's_order": {"agree": 10, "disagree": 0}, "mean_difference": 0.01, "mean_absolute_difference_as_percent_of_the_mean_size": 17.9, "mean_absolute_difference_in_changes_between_members_as_percent_of_their_mean_size": 18.4}, "rev-vdW-DF2 against r²SCAN+rVV10": {"on_each_member's_sign": {"agree": 4, "disagree": 0, "too_close_to_tell": 1}, "on_each_pair's_order": {"agree": 9, "disagree": 0, "too_close_to_tell": 1}, "mean_difference": -0.032, "mean_absolute_difference_as_percent_of_the_mean_size": 22.2, "mean_absolute_difference_in_changes_between_members_as_percent_of_their_mean_size": 21.8}, "RPBE against r²SCAN+rVV10": {"on_each_member's_sign": {"agree": 4, "disagree": 0, "too_close_to_tell": 1}, "on_each_pair's_order": {"agree": 9, "disagree": 0, "too_close_to_tell": 1}, "mean_difference": -0.028, "mean_absolute_difference_as_percent_of_the_mean_size": 22.2, "mean_absolute_difference_in_changes_between_members_as_percent_of_their_mean_size": 21.8}}}]}